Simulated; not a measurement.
{"molecule": "TiF4(NHMe2)", "what": "The cross section and rate for the ionisation of (dimethylamine)tetrafluorotitanium by electrons, with its polarisability, in the gas", "formula": "C2H7F4NTi", "ligands": {"NHMe2": "dimethylamine"}, "about": "Each species is calculated as one molecule in vacuum, in its lowest form found. Molecules are chosen to fill series, and some have never been made.", "series": ["The ions of MF4(NHMe2), in the gas", "The ions of Ti(NHMe2)X4, in the gas", "The ions of TiF4L (L neutral), in the gas"], "method": {"structure": "The lowest form found of the neutral, a singlet, from starts that the learned potential OrbMol-v2 proposed. It was relaxed in ωB97X-D3(BJ), in PySCF.", "cross_section": "The binary-encounter-Bethe (BEB) model of Kim and Rudd (Phys. Rev. A 50, 3954), a formula with no fitted constant, on the binding and kinetic energies of Hartree–Fock orbitals from PySCF 2.15.1. Those are in def2-TZVP. The level with the largest share (98%) of the orbital that ωB97X-D3(BJ)'s ion lacks is moved to ωB97M-V's vertical ionisation energy, as is any that lies above that, and the others keep Hartree–Fock's energies, which are often too deep. The rates depend strongly on those levels, so they're rougher than the peak. It's the total over all the ions that a collision gives, but leaves out excitation followed by autoionisation. Orbitals of like energies are listed together. Atoms beyond Ne have that basis uncontracted, and SBKJC core potentials, after Huo and Kim (Chem. Phys. Lett. 319, 576). Ionisation from those cores is left out.", "on_G₀W₀'s_levels": "The same sum, on ωB97X-D3(BJ)'s orbitals in that basis, with their binding energies from PySCF's G₀W₀ (density-fitted, by analytic continuation), and with no level moved. Each estimates a band of the photoelectron spectrum, without spin–orbit coupling, though beyond about 20 eV a real band often breaks up into satellites. Levels that DFT puts deeper than 40 eV only keep DFT's energies, and are marked so. A level's make-up is Löwdin's, in the free atoms' orbitals.", "dipole_and_polarisability": "ωB97M-V without its VV10 term, in PySCF, with all electrons in x2c-TZVPPall and diffuse functions. The polarisability is the electronic part alone, from the dipole in small static fields."}, "checks_against_measurements": ["On 1 measured peak cross section of a transition metal's compound, BEB on Hartree–Fock's levels is off by 0.30 Å² (2.0%), but that is too few to judge. BEB on G₀W₀'s levels is off by 9.7%.", "The rates, and the cross sections away from the peak, aren't checked.", "On 23 measured first photoelectron bands of transition metals' compounds (mostly closed shells), G₀W₀ is off by a mean of 0.25 eV (2.6%) and at most 0.7 eV, which passes the limit of 5% that was set beforehand. Their deeper levels aren't checked.", "On 16 measured polarisabilities (of hydrides, halides, three metallocenes and OsO4), ωB97M-V is off by a mean of 0.31 Å³ (3.6%), which passes the limit of 6% that was set beforehand, as do its trends. It had no case like this one, so this counts as unchecked."], "vertical_ionisation_energy_eV": {"ωB97M-V": 11.13, "PBE0-D3(BJ)": 10.9, "r²SCAN-D4": 10.61, "B2GP-PLYP-D3(BJ)": 11.12}, "Hartree–Fock_orbitals_[binding_eV,kinetic_eV,electrons]": [[12.8, 45.6, 2, "moved to the ionisation energy"], [15.1, 34.6, 4], [15.8, 30.5, 2], [16.5, 84.1, 4], [16.9, 67.0, 2], [17.1, 79.7, 2], [17.3, 55.8, 2], [17.6, 80.2, 6], [18.0, 74.3, 2], [18.4, 67.6, 2], [18.6, 81.8, 6], [18.9, 48.2, 2], [19.8, 35.9, 2], [24.7, 37.7, 2], [27.0, 37.2, 2], [34.5, 47.5, 2], [41.7, 108.1, 6], [42.4, 105.5, 2], [55.1, 66.5, 6], [85.3, 37.8, 2], [307.1, 435.9, 4], [425.2, 601.9, 2], [714.9, 1013.4, 8]], "BEB_cross_section_Å²": {"12 eV": 0.0711, "15 eV": 0.326, "20 eV": 2.0, "30 eV": 6.35, "50 eV": 10.9, "70 eV": 12.7, "100 eV": 13.4, "200 eV": 11.9, "500 eV": 7.65, "1000 eV": 4.82}, "its_peak": {"eV": 104, "Å²": 13.4}, "BEB_rate_coefficient_for_Maxwellian_electrons_m³_per_s": {"kT = 2 eV": {"value": 6.6e-17, "with_the_methods'_highest_and_lowest_ionisation_energies": [6.6e-17, 8.3e-17]}, "kT = 3 eV": {"value": 8.1e-16, "with_the_methods'_highest_and_lowest_ionisation_energies": [8.1e-16, 9.1e-16]}, "kT = 5 eV": {"value": 8e-15, "with_the_methods'_highest_and_lowest_ionisation_energies": [8e-15, 8.4e-15]}, "kT = 10 eV": {"value": 6e-14, "with_the_methods'_highest_and_lowest_ionisation_energies": [6e-14, 6.1e-14]}}, "on_G₀W₀'s_levels": {"G₀W₀_levels_[binding_eV,kinetic_eV,electrons,make-up]": [[11.5, 50.8, 2, "54% N 2p"], [13.9, 79.6, 2, "83% F 2p"], [14.1, 64.0, 4, "55% F 2p, 24% C 2p"], [14.3, 52.0, 2, "34% F 2p, 27% C 2p"], [14.6, 68.1, 4, "68% F 2p"], [14.6, 76.0, 2, "82% F 2p"], [15.1, 79.4, 4, "85% F 2p"], [15.2, 59.9, 2, "56% F 2p, 26% C 2p"], [15.4, 74.5, 4, "75% F 2p"], [15.9, 84.6, 6, "81% F 2p"], [16.5, 42.2, 2, "38% C 2p, 24% N 2p"], [17.1, 35.1, 2, "40% C 2p, 24% N 2p"], [18.2, 34.0, 2, "34% N 2p, 32% C 2p"], [22.2, 38.6, 2, "36% H 1s, 28% C 2s"], [24.0, 38.4, 2, "48% C 2s, 30% H 1s"], [29.7, 48.3, 2, "48% N 2s, 20% C 2s"], [35.4, 109.9, 6, "91% F 2s"], [36.0, 106.8, 2, "88% F 2s"], [47.0, 65.2, 6, "95% Ti 3p", "DFT's"], [72.1, 37.1, 2, "98% Ti 3s", "DFT's"], [280.9, 435.5, 4, "99% C 1s", "DFT's"], [393.8, 601.4, 2, "100% N 1s", "DFT's"], [673.3, 1012.9, 8, "100% F 1s", "DFT's"]], "BEB_cross_section_Å²": {"12 eV": 0.0353, "15 eV": 0.419, "20 eV": 3.25, "30 eV": 8.26, "50 eV": 13.3, "70 eV": 15.2, "100 eV": 15.9, "200 eV": 13.9, "500 eV": 8.85, "1000 eV": 5.55}, "its_peak": {"eV": 99, "Å²": 15.9}, "BEB_rate_coefficient_for_Maxwellian_electrons_m³_per_s": {"kT = 2 eV": 8.8e-17, "kT = 3 eV": 1.2e-15, "kT = 5 eV": 1.1e-14, "kT = 10 eV": 7.9e-14}, "agreement": "Its first level, at 11.49 eV, is 3% above ωB97M-V's vertical ionisation energy. Its peak is 19% above that on Hartree–Fock's levels, and its rate at kT = 3 eV is 45% above theirs."}, "in_ωB97M-V": {"dipole_moment_D": 5.42, "mean_polarisability_Å³": 10.4}, "atoms_in_ωB97X-D3(BJ)_Å": "Ti 0.000 0.000 0.000; F -1.001 -1.240 -0.777; F -0.596 0.768 1.481; F 1.100 0.963 -1.001; F 1.193 -1.081 0.730; C -1.537 1.275 -2.429; N -1.548 1.380 -0.960; C -2.895 1.169 -0.404; H -1.804 0.246 -2.709; H -0.528 1.494 -2.804; H -2.259 1.969 -2.891; H -1.233 2.312 -0.701; H -3.632 1.855 -0.854; H -3.202 0.134 -0.610; H -2.870 1.321 0.683", "run_times": ["ωB97X-D3(BJ) relaxations of a neutral species, with its vibrations, and its single points in four functionals and with spin–orbit coupling, and its ions at that structure, its Hartree–Fock orbitals and its dipole in small fields, in PySCF (15 atoms): 868 s on 8 vCPUs (AMD EPYC).", "ωB97X-D3(BJ) single points of a neutral and its cation, with the neutral's Hartree–Fock orbitals and G0W0 levels, in PySCF (15 atoms): 177 s on 8 vCPUs (Intel Xeon)."]}